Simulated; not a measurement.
{"step": "Al(acac)I* → Al(acac)* + I*", "abbreviations": {"acac": "acetylacetonate, C5H7O2"}, "face": "Ni₂Al₃(10-11)", "about": "Part of a network of reactions for the thermal atomic layer deposition of Ni2Al3 on itself. The slab was cut from the crystal at rev-vdW-DF2's lattice (a = 4.023, c = 4.895 Å), and is 8.5 Å thick, with its lowest 56% of atoms held and Al outermost. In rev-vdW-DF2 it had the lowest surface energy of 27 endings of 9 low-index faces that aren't polar, each in its smallest cell, at chemical potentials midway between those of the film's equilibria with its two neighbouring solids. In rev-vdW-DF2's tests of this slab with Cl, CO and an adatom, a finer k-mesh than the energies' moved an energy of adsorption by up to 0.01 eV (0.9%), a wider cell (where the site was the same) by 0.01 eV (0.9%), and more held layers by 0.04 eV (2.9%), where the percentages are of those energies' mean size.", "method": "Plane-wave PAW DFT in our DFT code. rev-vdW-DF2 made the structures and vibrations, from starts that learned potentials proposed, and r²SCAN+rVV10, optB88-vdW and RPBE are single points on those structures. optB88-vdW is close kin to rev-vdW-DF2, so their agreement shows little, and RPBE has no dispersion, so it binds large fragments too weakly. A star marks what is adsorbed. Each fragment is alone in its cell on a clean face, where a film that grows is crowded and rough. Energies are electronic, with no zero-point energy unless they say so. The slab is Al60Ni30, with its lowest 50 atoms held, in a cell of 1.21 nm² by 25 Å, with a dipole correction. Its k-mesh is 2×2 shifted for structures and 3×3 for energies, which are extrapolated from a Gaussian smearing of 0.2 eV. Each energy had a search for lower electronic states. rev-vdW-DF2's also tested for a magnet, and the other methods have spin only where it found one. Wavenumbers are with the slab held still, so by the reduced mass the stretch of a bond to one of its atoms is too low, by up to about half where that atom is much the lighter. Reactants and products are each at their lowest found, and apart, from runs that aren't among those timed here. Atoms count as bonded within 1.22 times the sum of their covalent radii plus 0.1 Å, and hollows of different stacking aren't told apart.", "search": "The learned potential PET-MAD began 18 scans and 40 guesses with the bonds half made, and refined the lowest, which it also tried at 24 other places. Another learned potential climbed from 32 copies of the lowest tops. DFT tried 4 of the lowest paths, and a lower one may exist. Moves between sites and conformers are taken to be faster than the step. One calculator jumped between all these structures, which is the likely cause of any warning on its trajectory's energy.", "known_errors": ["Against 15 barriers of small molecules on Ru, Rh, Ir and NiAl, derived from measurements (three are those of functionals that match molecular beams, one of them RPBE), the mean absolute error was 0.41 eV (46% of the mean size) in rev-vdW-DF2, 0.50 (55%) in r²SCAN+rVV10, 0.35 (39%) in optB88-vdW and 0.16 (18%) in RPBE. On average rev-vdW-DF2 put the 7 from the gas 0.56 eV (77%) too low, the 5 splittings on the surface 0.29 eV (31%) too low and the 3 recombinations 0.28 eV (22%) too high. In rev-vdW-DF2, 29 differences between them of over 0.2 eV (0.87 on average) were 58% off, and 86% had the right sign. So rev-vdW-DF2 missed our pass mark (0.2 eV and 25%, with differences under 50% off and 85% right in sign). RPBE met it. Trends between faces are barely tested. No measured case had a halogen, a precursor or a large ligand, or was on Mo or a silicide.", "In all 26 whole reactions that were checked against tabulated enthalpies (of metal halides, carbonyls and RuO₄), all four methods put the way from the gaseous precursor to the film too far uphill, by a mean 1.6 to 1.9 eV a molecule (47% to 57% of the mean size). Their spread doesn't show this error, and how it's shared among the steps is unknown.", "A random 162 steps were searched again on PET-MAD alone, about three times as hard and from another seed. In rev-vdW-DF2 its top was over 0.1 eV lower (about 14% of a typical barrier) in 24, and that much higher in 11. Only 10 of the lower ones were converged saddles that lead to the products, and those were at most 0.5 eV lower.", "As a test of the program alone, VASP made r²SCAN+rVV10 single points on the same structures for 1099 steps of smaller fragments without spin. Its barriers differed from our DFT code's by a mean 0.004 eV (0.6% of their mean size), and by at most 0.03."], "outcome": "The top is a saddle that was converged on DFT's forces, with a negative curvature along its mode. DFT relaxations from its two sides gave the structures before and after it. Those could stop at 0.05 eV/Å, so either may be a shelf and no true minimum. The saddle's mode hardly changes the reacting Al–I distance, so it's mainly another motion, such as a turn, a slide or an approach to the slab.", "top_above_the_reactants_eV": {"rev-vdW-DF2": 0.44, "r²SCAN+rVV10": 0.48, "optB88-vdW": 0.56, "RPBE": 0.37, "range": "0.19 eV, 41% of their mean size (0.12 eV without RPBE)"}, "reaction_energy_eV": {"rev-vdW-DF2": 0.03, "r²SCAN+rVV10": 0.24, "optB88-vdW": 0.1, "RPBE": -0.06, "range": "0.30 eV, 279% of their mean size (0.21 eV without RPBE)", "signs": "differ, but only by RPBE's"}, "rates": {"about": "By transition-state theory, at kT/h over the highest in free energy of the top and the two sides, with no tunnelling, diffusion or count of equivalent paths. Where two fragments meet, a constant is per site, and is to be multiplied by both coverages. The adsorbate's atoms vibrate harmonically on a rigid slab, with imaginary modes and those under 50 cm⁻¹ raised to that, which understates the entropy of what is loosely bound.", "°C": [200, 300, 400], "forward": {"rev-vdW-DF2_zero_point_change_to_the_top_eV": 0.02, "rev-vdW-DF2_prefactor_over_the_top_at_300_°C_per_s": "6.2e+12", "log10_rate_constant_per_s": {"rev-vdW-DF2": [7.9, 8.8, 9.4], "r²SCAN+rVV10": [7.4, 8.4, 9.1], "optB88-vdW": [6.6, 7.7, 8.5], "RPBE": [8.6, 9.3, 9.9], "range": [2.0, 1.6, 1.4], "range_without_RPBE": [1.3, 1.1, 0.9]}}, "backward": {"rev-vdW-DF2_zero_point_change_to_the_top_eV": 0.01, "rev-vdW-DF2_prefactor_over_the_top_at_300_°C_per_s": "6.6e+11", "log10_rate_constant_per_s": {"rev-vdW-DF2": [7.4, 8.2, 8.7], "r²SCAN+rVV10": [9.2, 9.6, 9.9], "optB88-vdW": [6.8, 7.7, 8.3], "RPBE": [7.2, 8.0, 8.5], "range": [2.4, 1.9, 1.6], "range_without_RPBE": [2.4, 1.9, 1.6]}}}, "in_rev-vdW-DF2": {"apart": {"Al(acac)I*": "C to 1 Al (×2); O to 1 Al (×2)", "Al(acac)*": "Al to 2 Al; O to 1 Al (×2); C to 1 Al", "I*": "I to 2 Al"}, "along_the_path": {"before": {"eV_against_the_top_on_the_structures_mesh": -0.23, "parting_Al1–I16_Å": 2.53, "bonded": "Al to 3 Al; C to 1 Al; O to 1 Al (×2)"}, "top": {"eV_against_the_top_on_the_structures_mesh": 0.0, "parting_Al1–I16_Å": 2.65, "bonded": "Al to 4 Al; C to 1 Al; O to 1 Al (×2); I to 1 Al"}, "after": {"eV_against_the_top_on_the_structures_mesh": -0.26, "parting_Al1–I16_Å": 3.76, "bonded": "Al to 3 Al; O to 1 Al (×2); C to 1 Al; I to 2 Al"}}, "at_the_top": {"bonds_to_the_slab_Å": {"Al1–Al(s)": [2.67, 2.73, 2.78, 2.86], "C6–Al(s)": [2.16], "O7–Al(s)": [1.91], "O15–Al(s)": [1.95], "I16–Al(s)": [3.12]}, "own_bonds_Å": {"C2–C6": 1.52, "Al1–O7": 1.86, "C6–O7": 1.49, "C6–C8": 1.47, "C8–C10": 1.36, "C10–C11": 1.49, "Al1–O15": 1.89, "C10–O15": 1.41, "Al1–I16": 2.65}, "bader_charge_e": -1.95, "bader_charges_e": {"Al1": 1.34, "C2": 0.03, "C6": -0.09, "O7": -1.44, "C8": -0.08, "C10": 0.35, "C11": 0.04, "O15": -1.45, "I16": -0.71}, "work_function_eV": {"clean": 3.87, "with_it": 3.62}, "largest_move_of_a_slab_atom_Å": 0.29, "wavenumbers_cm-1": "15i 38 74 93 104 118 151 193 200 225 243 262 266 279 328 362 379 403 464 496 524 570 689 749 827 845 921 991 1003 1011 1046 1135 1167 1274 1346 1360 1405 1414 1424 1436 1584 2906 2909 2955 2970 2993 3026 3057", "structure_Å": "Al1 0.00 0.00 1.94; C2 2.91 -2.56 3.10; H3 3.17 -3.61 3.32; H4 2.61 -2.07 4.04; H5 3.81 -2.06 2.72; C6 1.79 -2.50 2.07; O7 1.52 -1.06 1.80; C8 0.59 -3.21 2.53; H9 0.77 -4.17 3.01; C10 -0.71 -2.80 2.50; C11 -1.84 -3.47 3.20; H12 -2.13 -2.89 4.09; H13 -2.73 -3.54 2.56; H14 -1.57 -4.49 3.53; O15 -1.08 -1.55 1.97; I16 1.09 2.07 3.16; Al(s) 1.68 -0.75 -0.08; Al(s) -1.70 1.22 0.10; Al(s) 0.94 1.92 0.04; Al(s) -1.15 -1.46 0.02; Al(s) 2.33 -3.37 0.16"}}, "run_times": ["a search for a fragment's poses with the learned potential PET-MAD (106 atoms): 2,128 s on 16 vCPUs (Intel Xeon).", "a search for a step's saddles with the learned potential PET-MAD (106 atoms): 1,085 s on 16 vCPUs (Intel Xeon).", "rev-vdW-DF2 search for a saddle and its ends in our DFT code, with the learned potential PET-MAD choosing the steps, 2 runs (106 atoms): 409 to 1,101 s each on 16 vCPUs (AMD EPYC).", "rev-vdW-DF2 relaxation of a slab in our DFT code (90 atoms): 31 s on 16 vCPUs (AMD EPYC).", "rev-vdW-DF2 single point on a slab in our DFT code, with a search for lower electronic states, 3 runs (90 to 106 atoms): 43 to 929 s each on 16 vCPUs (Intel Xeon).", "r²SCAN+rVV10 single point on a slab in our DFT code, with a search for lower electronic states, 2 runs (90 to 106 atoms): 135 to 258 s each on 16 vCPUs (AMD EPYC).", "optB88-vdW single point on a slab in our DFT code, with a search for lower electronic states, 2 runs (90 to 106 atoms): 32 to 89 s each on 16 vCPUs (AMD EPYC, Intel Xeon).", "RPBE single point on a slab in our DFT code, with a search for lower electronic states, 2 runs (90 to 106 atoms): 42 to 47 s each on 16 vCPUs (AMD EPYC).", "searches for saddles and their ends with a learned potential, and not DFT (106 atoms): 25 s on one shared H100.", "rev-vdW-DF2 force constants of an adsorbate by finite differences in our DFT code, 3 runs (106 atoms): 453 to 1,070 s each on 16 vCPUs (AMD EPYC, Intel Xeon)."]}